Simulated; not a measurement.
{"property": "segregation of a dopant, solute or vacancy to a planar fault", "host": "Ru", "host_structure": "fcc", "fault": "coherent twin boundary on (1 1 1)", "guest": "Se on a site of Ru", "series": ["Guests on sites of Ru at the coherent twin boundary on (1 1 1) in fcc Ru"], "definition": "A segregation energy is that of the cell with the guest at a site, less that with it at the reference, 8.7 Å from the fault's middle. A negative one means that the fault binds the guest.", "method": "r²SCAN, with plane waves and PAW, in a fixed periodic cell of 192 sites, in which the faults lie 17 Å apart and the guest 9.3 Å from its images. The learned potential PET-MAD, which knows no charge, relaxed 15 starts, with the guest or its neighbours pushed off each site. r²SCAN relaxed every atom, from each ideal site, keeping each start's symmetry. The plane waves faded out smoothly about a cutoff of 450 eV, with Gaussian smearing of 0.2 eV, and energies are taken to zero width. It was relaxed on 4×4×1 k-points, and its energy is on 7×7×2. The DFT code's search for lower electronic states ran on each final structure, on the coarser mesh, and included magnetic ones. PBEsol and RPBE repeated the main sites as single points on r²SCAN's structures, at 360 and 360 eV. The structures were scaled by 0.996 for PBEsol and 1.012 for RPBE, which brings the pure host to that functional's own volume. There is no spin–orbit coupling, and no vibration or temperature. Neighbours are listed out to 3.27 Å, or to 1.22 times the nearest one's distance if that is more.", "known_errors": "No segregation energy has been checked directly. The changes that they imply in an intrinsic fault's energy missed their check against four measured alloys of Cu and Ag, with 5 to 10% of solute: all fell, as measured, but the median error was 75% (8 mJ/m²), and the three of Cu fell too far. Wider or longer cells, or denser k-meshes, moved the energies of ten substitutional solutes in nonmagnetic elemental metals by 0.005 eV (5%) on average, and at most by 0.02. Larger cells weren't tried in compounds. A search with three times the starts and no symmetry changed one of 13 cases drawn at random, none of them an interstitial, by over 0.01 eV. That was Ni in TiN, by 0.06, which can leave its site in several directions. A metal's expansion is an estimate, corrected by the finer mesh's stress and a guessed stiffness, and can differ by 0.05 Å from its relaxed structure's.", "doubts": ["Some of these results are doubtful; see the notes after them."], "segregation_energy_on_the_site_nearest_the_fault's_middle_eV": {"r2SCAN": 0.318, "PBEsol": 0.258, "RPBE": 0.286}, "agreement": "The methods agree on the sign. They span 0.06, or 21% of their mean size.", "lowest_site_near_the_fault": {"height_ang": -4.36, "segregation_energy_eV": {"r2SCAN": -0.003, "PBEsol": -0.015, "RPBE": -0.011}}, "sites": [{"height_ang": 0.0, "segregation_energy_eV": {"r2SCAN": 0.318, "PBEsol": 0.258, "RPBE": 0.286}, "r2SCAN": {"without_the_guest": {"stacking": "hexagonal", "neighbours_ang": "6 Ru at 2.638, 6 Ru at 2.677", "bader_charge_e": 0.01}, "neighbours_ang": "6 Ru at 2.702, 6 Ru at 2.734", "move_off_the_site_ang": 0.0, "bader_charge_e": -0.36, "segregation_on_the_coarser_mesh_eV": 0.331}}, {"height_ang": -2.14, "segregation_energy_eV": {"r2SCAN": 0.329, "PBEsol": 0.286, "RPBE": 0.291}, "r2SCAN": {"without_the_guest": {"stacking": "cubic", "neighbours_ang": "3 Ru at 2.638, 6 Ru at 2.677, 3 Ru at 2.709", "bader_charge_e": 0.0}, "neighbours_ang": "3 Ru at 2.713, 3 Ru at 2.720, 6 Ru at 2.754", "move_off_the_site_ang": 0.07, "bader_charge_e": -0.37, "segregation_on_the_coarser_mesh_eV": 0.328}}, {"height_ang": -4.36, "segregation_energy_eV": {"r2SCAN": -0.003, "PBEsol": -0.015, "RPBE": -0.011}, "r2SCAN": {"without_the_guest": {"stacking": "cubic", "neighbours_ang": "3 Ru at 2.661, 6 Ru at 2.677, 3 Ru at 2.709", "bader_charge_e": -0.01}, "neighbours_ang": "3 Ru at 2.700, 6 Ru at 2.742, 3 Ru at 2.827", "move_off_the_site_ang": 0.05, "bader_charge_e": -0.38, "segregation_on_the_coarser_mesh_eV": -0.023}}, {"height_ang": -6.53, "segregation_energy_eV": {"r2SCAN": 0.158}, "r2SCAN": {"without_the_guest": {"stacking": "cubic", "neighbours_ang": "3 Ru at 2.661, 6 Ru at 2.677, 3 Ru at 2.682", "bader_charge_e": 0.01}, "neighbours_ang": "3 Ru at 2.736, 6 Ru at 2.742, 3 Ru at 2.760", "move_off_the_site_ang": 0.01, "bader_charge_e": -0.37, "segregation_on_the_coarser_mesh_eV": 0.099}}, {"height_ang": -8.72, "role": "the reference", "stands_at_eV": 0.0, "r2SCAN": {"without_the_guest": {"stacking": "cubic", "neighbours_ang": "6 Ru at 2.677, 6 Ru at 2.682", "bader_charge_e": 0.0}, "neighbours_ang": "6 Ru at 2.745, 6 Ru at 2.753", "move_off_the_site_ang": 0.0, "bader_charge_e": -0.38}}], "change_in_the_fault's_energy_for_each_percent_of_those_sites_mJ_per_m2": {"about": "It's an estimate for dilute guests spread at random, with no segregation. One part sums the energies on the 5 atomic planes of Ru nearest the fault, and is uncertain by about 20.4, from the reference alone. The other is from the fault's own stress, as each per cent changes the lattice by +0.082%, taken as alike along all axes.", "r2SCAN": 21.8, "its_parts": {"from_the_sites": 25.0, "from_the_lattice": -3.2}}, "relaxation_volume_at_the_reference_from_the_cell's_pressure_r2SCAN_ang3": 3.3, "clean_fault_r2SCAN": {"energy_mJ_per_m2": -252, "expansion_along_the_normal_ang": -0.04, "volume_for_each_site_ang3": 13.53}, "perfect_crystal_r2SCAN": {"space_group": "Fm-3m (225)", "unstrained_cell_to_which_the_indices_refer": {"a_ang": 3.786, "b_ang": 3.786, "c_ang": 3.786, "alpha": 90.0, "beta": 90.0, "gamma": 90.0}, "bulk_modulus_at_fixed_shape_and_sites_GPa": 332}, "structures_r2SCAN": {"about": "The atoms are those nearest the guest, in Å from it, with z along the fault's normal.", "cell_ang": [[8.031, -4.636, 0.0], [0.0, 9.273, 0.0], [0.0, 0.0, 34.883]], "at_a_height_of_0.0_ang": ["Se 0.000 0.000 0.000", "Ru 1.340 2.346 0.000", "Ru 2.702 -0.012 0.000", "Ru -1.362 -2.334 0.000", "Ru 1.362 -2.334 0.000", "Ru -2.702 -0.012 0.000", "Ru -1.340 2.346 0.000", "Ru -1.390 0.802 -2.214", "Ru -1.390 0.802 2.214", "Ru 0.000 -1.605 -2.214", "Ru 0.000 -1.605 2.214", "Ru 1.390 0.802 -2.214", "Ru 1.390 0.802 2.214", "Ru -2.671 -1.542 -2.142", "Ru -2.671 -1.542 2.142", "Ru 2.671 -1.542 -2.142", "Ru 2.671 -1.542 2.142", "Ru 0.000 3.084 -2.142", "Ru 0.000 3.084 2.142", "Ru -2.685 3.087 -2.145", "Ru -2.685 3.087 2.145", "Ru 1.331 -3.869 -2.145", "Ru 1.331 -3.869 2.145", "Ru 4.011 2.316 0.000", "Ru 0.000 -4.631 0.000", "Ru -4.011 2.316 0.000", "Ru -1.329 -0.767 -4.372", "Ru -1.329 -0.767 4.372", "Ru 0.000 1.535 -4.372", "Ru 0.000 1.535 4.372"], "at_the_reference": ["Se 0.000 0.000 0.000", "Ru 1.373 2.377 0.000", "Ru 2.745 0.000 0.000", "Ru -1.373 -2.377 0.000", "Ru 1.373 -2.377 0.000", "Ru -2.745 0.000 0.000", "Ru -1.373 2.377 0.000", "Ru 1.375 0.794 -2.248", "Ru -1.375 -0.794 2.248", "Ru 1.375 -0.794 2.248", "Ru 0.000 -1.588 -2.248", "Ru 0.000 1.588 2.248", "Ru -1.375 0.794 -2.248", "Ru 2.662 1.537 2.182", "Ru -2.662 -1.537 -2.182", "Ru 0.000 -3.074 2.182", "Ru 2.662 -1.537 -2.182", "Ru -2.662 1.537 2.182", "Ru 0.000 3.074 -2.182", "Ru 1.333 0.769 4.372", "Ru -1.333 -0.769 -4.372", "Ru 0.000 -1.539 4.372", "Ru 1.333 -0.769 -4.372", "Ru -1.333 0.769 4.372", "Ru 0.000 1.539 -4.372", "Ru 4.015 2.318 0.000", "Ru 0.000 4.636 0.000", "Ru 4.015 -2.318 0.000", "Ru -4.012 -0.780 2.199", "Ru 2.681 3.084 -2.199"]}, "notes_on_the_results": {"doubts": ["The two farthest sites differ by 0.158 eV, or 48% of the largest energy near the fault, so the reference is that uncertain."]}, "run_times": ["r²SCAN relaxation of the perfect crystal, in the DFT code (1 atoms): 14 s on 8 vCPUs (AMD EPYC).", "r²SCAN relaxation of a fault, with single points of it and of the perfect crystal, in the DFT code (16 atoms): 452 s on 16 vCPUs (AMD EPYC).", "a search of a guest's sites and forms on the learned potential PET-MAD (192 atoms): 103 s on 16 vCPUs (AMD EPYC).", "r²SCAN runs of the wide cell without a guest, in the DFT code, 2 runs (192 atoms): 178 to 582 s each on 16 vCPUs (AMD EPYC, Intel Xeon).", "r²SCAN relaxation and single point of a guest at one site, in the DFT code, 5 runs (192 atoms): 1,096 to 4,615 s each on 32 vCPUs (AMD EPYC, AMD EPYC 9755, Intel Xeon).", "PBEsol search for the perfect crystal's volume, in the DFT code (1 atoms): 8 s on 8 vCPUs (AMD EPYC).", "PBEsol single points on r²SCAN's structures, in the DFT code, 4 runs (192 atoms): 961 to 3,560 s each on 16 vCPUs (AMD EPYC 9755, Intel Xeon, Intel Xeon 6975P-C).", "RPBE search for the perfect crystal's volume, in the DFT code (1 atoms): 7 s on 8 vCPUs (AMD EPYC).", "RPBE single points on r²SCAN's structures, in the DFT code, 4 runs (192 atoms): 1,301 to 3,305 s each on 16 vCPUs (AMD EPYC 9755, Intel Xeon 6975P-C)."]}